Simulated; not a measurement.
{"formula": "NaAmNb4O12", "space_group": "I4/mmm", "property": "band gap", "method": {"name": "HSE06, without phonons or spin–orbit coupling", "program": "our DFT code", "known_error": "We have no test on such magnets, and in our tests on four magnetic dioxides of actinides HSE06 missed the measured gap by 0.3 eV on average."}, "notes": ["Whether the gap is direct is left open, since the calculated cell is nearly 4 copies of a smaller one, whose bands it folds together.", "With americium this gap may depend on the code: in our one test, of its diiodide, VASP's was 0.4 eV narrower than our DFT code's.", "HSE06 with spin–orbit coupling isn't set up here for magnets.", "Spin–orbit coupling, which is left out, splits a partly filled f shell, and may change this gap markedly.", "The remaining notes are on the crystal's structure and ground state.", "Nearly all the compounds of Am from which the hull is built are copies of like elements' compounds, so a missing competing phase is likelier than usual.", "A partly filled 5f shell has several states in r²SCAN, and a calculation can end in one that is up to 0.1 eV per atom above the lowest, with another gap and another ranking of the magnetic orders. In our tests against measurement, r²SCAN bound trivalent americium too weakly, by about 0.8 eV for each Am atom, and tetravalent by 0.4. So it can make americium divalent where it really isn't.", "The ground state's moments on americium are the spins alone, without the orbital moments that spin–orbit coupling brings. In trivalent americium, the usual kind, the orbital moment cancels the spin, so americium may really have no moment.", "r²SCAN puts the filled 5f levels of americium too high and the empty ones too low, so the real gap may be much wider than r²SCAN's, as it was by 1.5 to 2 eV in our tests of three dioxides.", "The ground state's two gaps alone don't show whether spin–orbit coupling has inverted the bands.", "r²SCAN can choose the wrong magnetic order, or give one to a crystal that really has none."], "caution": "The crystal's structure or ground state is in some doubt; see the notes after the results.", "structure": {"cell": {"a": 5.545, "c": 15.774}, "sites": [["Na", "2a", 0, 0, 0], ["Am", "2b", 0, 0, 0.5], ["Nb", "8g", 0, 0.5, 0.1285], ["O", "4c", 0, 0.5, 0], ["O", "4d", 0, 0.5, 0.25], ["O", "16m", 0.243, 0.243, 0.3868]], "relaxed_in": "r²SCAN", "starting_structure": "a guess, made by putting other elements into another crystal's structure, with its cell estimated from like compounds, by learned potentials and a fit to DFT's volumes"}, "values": {"band_gap_eV": 2.23, "gap_type": null, "least_direct_gap_eV": null, "band_gap_with_spin_orbit_eV": null}, "ground_state": {"method": "r²SCAN", "program": "our DFT code", "energy_above_hull_meV_per_atom": 58, "band_gap_eV": 0.44, "band_gap_with_spin_orbit_eV": 0.25, "magnetic_order": "ferromagnetic", "kind_of_order_is_decided_in_this_method": false}, "notes_on_the_results": {"notes": ["The remaining notes are on the crystal's structure and ground state.", "The magnetic order is undecided, since the lowest states are too close to rank with confidence.", "The gap depends on the order: in r²SCAN and on the same k-points, another state, with opposed spins and no net moment, has a gap that is 0.07 eV wider."]}, "run_times": {"this_property": ["Our DFT code, HSE06 single point with band energies, 2 runs (18 atoms, 32 k-points, bands at 2 k-points, spin-polarised): 1.8 min each on 16 vCPUs (Intel Xeon).", "Our DFT code, PBEsol+U single point, 2 runs (18 atoms, 9 k-points, spin-polarised): 12 to 15 s each on 4 vCPUs (Intel Xeon).", "Our DFT code, PBEsol+U search for the lowest filling of the orbitals (18 atoms, 9 k-points, spin-polarised, light settings): 42 s on 4 vCPUs (Intel Xeon).", "Together these used 61 vCPU-minutes."]}}